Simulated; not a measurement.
{"formula": "Ba3Cr2SbO9", "space_group": "Ama2", "property": "band gap", "method": {"name": "HSE06, without phonons or spin–orbit coupling, but for the values that name the coupling", "program": "dft", "known_error": "In our tests on 44 magnetic insulators of 3d metals, HSE06 missed the measured gap, mostly an edge of absorption, by 0.7 eV on average, and was usually too wide."}, "notes": ["The least direct gap is taken within one spin.", "HSE06 can hold up moments and open a false gap in a compound that is really a metal, as many with one d electron or a mixed valence are.", "That is with the moments along c, and is only an estimate, since a magnet's band edges may be other states in the two methods.", "Coordinates of k are in the reciprocal axes of the conventional cell.", "The remaining notes are on the crystal's structure and ground state.", "The crystal's structure is within 0.1 Å of space group P6_3/mmc.", "r²SCAN+U can choose the wrong magnetic order, or give one to a crystal that really has none.", "With a U, an order of the d orbitals can distort a crystal far more than it really does."], "structure": {"cell": {"a": 14.053, "b": 9.942, "c": 5.72}, "sites": [["Ba", "4b", 0.25, 0.0016, 0], ["Ba", "8c", 0.0959, 0.1669, 0.4965], ["Cr", "8c", 0.1588, 0.3344, 0.999], ["Sb", "4a", 0, 0, 0.9971], ["O", "4b", 0.25, 0.2602, 0.2181], ["O", "4b", 0.25, 0.2628, 0.7838], ["O", "4b", 0.25, 0.4808, 0.9973], ["O", "8c", 0.0804, 0.4174, 0.2478], ["O", "8c", 0.081, 0.1635, 0.9962], ["O", "8c", 0.0811, 0.4182, 0.7425]], "relaxed_in": "r²SCAN+U (U = 1 eV on Cr)", "starting_structure": "a guess, made by putting other elements into another crystal's structure, and relaxing or resizing it with learned potentials"}, "values": {"band_gap_eV": 1.04, "gap_type": "indirect", "valence_top_at": "zone-boundary point k = (0, 0.5, 0.5)", "conduction_bottom_at": "zone-boundary point k = (0, 1, 0)", "least_direct_gap_eV": 1.09, "least_direct_gap_at": "zone-boundary point k = (0, 0.5, 0.5)", "band_gap_with_spin_orbit_eV": 1.04, "sizes_of_the_largest_moments_within_atomic_spheres_μB": {"Cr": 2.12, "O": 0.17}}, "ground_state": {"method": "r²SCAN+U", "program": "dft", "energy_above_hull_meV_per_atom": 7, "band_gap_eV": 0.21, "band_gap_with_spin_orbit_eV": 0.21, "magnetic_order": "ferromagnetic"}, "notes_on_the_results": {"notes": ["Both edges belong to the majority spin.", "Spin–orbit coupling doesn't change the gap in r²SCAN+U on this structure, and so is taken not to change HSE06's.", "The coupling changes the ground state's gap by at most a third, and on average narrows its direct gaps by under a third of the least one, so the bands are taken not to be inverted by it.", "The remaining notes are on the crystal's structure and ground state.", "The crystal's relaxation began in space group P6_3/mmc with 30 atoms in the primitive cell, and didn't keep that symmetry."]}, "run_times": {"this_property": ["HSE06 single point with band energies, 2 runs (30 atoms, 32 k-points, spin-polarised): 3.4 min (bands at 3 k-points) and 3.8 min (bands at 5 k-points) on 16 vCPUs (AMD EPYC)."]}}